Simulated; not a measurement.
{"formula": "Y5Pt3", "space_group": "P6_3/mcm", "property": "phonon-limited electrical resistivity", "method": {"name": "An attempt at harmonic phonons and their coupling to the electrons by linear response in r²SCAN, without spin–orbit coupling", "program": "dft", "known_error": "In our tests, several metals that have been made had an imaginary phonon in PBEsol, and of the 48 that didn't, three had one in r²SCAN."}, "notes": ["The remaining notes are on the crystal's structure and ground state.", "A real form can lie above another if it is made at high pressure or temperature. DFT can also misrank two forms, as r²SCAN puts rutile above anatase, and hcp Co above bcc."], "values": {"resistivity_300K_microohm_cm": null}, "structure": {"cell": {"a": 8.445, "c": 6.193}, "sites": [["Y", "4d", "1/3", "2/3", 0], ["Y", "6g", 0.248, 0, 0.25], ["Pt", "6g", 0.6055, 0, 0.25]], "relaxed_in": "r²SCAN", "starting_structure": "a calculated one from the Materials Project"}, "ground_state": {"method": "r²SCAN", "program": "dft", "energy_above_hull_meV_per_atom": 41, "magnetic_order": "none"}, "notes_on_the_results": {"notes": ["No value is given. In r²SCAN it has an imaginary harmonic phonon, of 4.0i meV at Γ. The crystal may distort, or be held by its atoms' own motion, or the functional may be wrong. A mode this small can also come from too few k-points. Over the two modes of that frequency, Y has 60% of the atoms' mean square displacement and Pt 40%. That displacement is 73% along c and 27% in the plane of a and b. Of the mean square motion between Y and its nearest neighbours (Pt and Y), 1% is along the bonds and the rest across them. Spin–orbit coupling is left out, which may matter with Pt.", "The remaining notes are on the crystal's structure and ground state.", "The crystal lies 41 meV per atom above another structure of this formula, one from Alexandria in space group P4/ncc."]}, "run_times": {"this_property": ["r²SCAN single point, 2 runs (16 atoms): 10 s (36 k-points) and 24 s (288 k-points) on 4 vCPUs (AMD EPYC).", "r²SCAN relaxation (16 atoms, 150 k-points, 3 steps): 10 s on 16 vCPUs (AMD EPYC).", "r²SCAN DFPT electron–phonon coupling with its ground state, Boltzmann resistivity and Eliashberg equations, stopped early after an imaginary phonon (16 atoms, 6×6×6 k-mesh, 2×2×2 q-mesh): 9.4 min on 60 vCPUs (Intel Xeon).", "Together these used 9.5 vCPU-hours."]}}